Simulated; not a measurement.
{"formula": "Fe2Ni6Ir", "space_group": "C2/m", "property": "Mössbauer parameters", "of": {"nucleus": "193Ir"}, "method": {"name": "r²SCAN", "program": "dft", "known_error": "These runs use the DFT code's usual PAW data, as the ground state did."}, "notes": ["The hyperfine field rests on the calculated magnetic order, leaves out its orbital and dipolar parts, which can be as large, and isn't given as a value. It has hardly been tested at this nucleus, and may be several times off.", "Spin–orbit coupling is left out, which can move the gradients at and beside Ir. In our tests it moved some heavy elements' by next to nothing, and Bi's in Bi₂Se₃ by over half.", "The gradients are those of the magnetic state, whose order, uneven filling of the orbitals or slight distortion can give a site a gradient or an asymmetry that the structure's symmetry forbids.", "Where the asymmetry is near 1, the signs and Vzz's axis say little.", "The remaining notes are on the crystal's structure and ground state.", "r²SCAN puts the magnetic metals Cr, Fe and Co too low in energy beside many of their compounds, so one that has been made can seem unstable, most of all where that element is among its competing phases.", "r²SCAN can give a metal moments that are too large, or that the real one lacks, and can choose the wrong order."], "structure": {"cell": {"a": 10.741, "b": 3.547, "c": 5.653, "beta": 108.43}, "sites": [["Fe", "4i", 0.4396, 0, 0.6627], ["Ni", "4i", 0.1122, 0, 0.6637], ["Ni", "4i", 0.2247, 0, 0.3341], ["Ni", "4i", 0.3286, 0, 0.9967], ["Ir", "2a", 0, 0, 0]], "relaxed_in": "r²SCAN", "starting_structure": "a calculated one from the Alexandria database"}, "values": {"sites": {"Ir": {"isomer_shift_mm_per_s": 0.82, "quadrupole_splitting_mm_per_s": 0.59, "Vzz_1e21_V_per_m2": 3.3, "asymmetry": 0.99, "contact_hyperfine_field_T": null}}}, "ground_state": {"method": "r²SCAN", "program": "dft", "energy_above_hull_meV_per_atom": 53, "magnetic_order": "ferromagnetic"}, "notes_on_the_results": {"notes": ["The parameters are for atoms at rest. Velocities are for the γ ray of 73 keV. The splitting has the sign of eQVzz, for the ground level's tabulated quadrupole moment Q of +751 mb (Stone, IAEA, INDC(NDS)-0833, 2021).", "At Ir the asymmetry is so near 1 that the quadrupole splitting and Vzz have no sign.", "At Ir the calculation gives a contact hyperfine field of −115.4 T, counted as positive along the crystal's net spin moment.", "By Löwdin's projections in the DFT code, Ir's d orbitals hold 8.20 electrons, and dxy + dx²−y² − (dxz + dyz)/2 − dz² is +0.01, with z along the axis of Vzz. These counts move charge from anions to cations, so they compare only between sites with like neighbours, and to about 0.03 electron. A positive imbalance makes Vzz more positive, but uneven p orbitals, which aren't counted, often outweigh it.", "The isomer shift is against Ir metal, from the density at the nucleus by a straight line that is fitted to the measured shifts of 7 sites. So few sites make the known error itself unsure, and five of them are complex ions, which we calculated in salts of our own choice."]}, "run_times": {"this_property": ["r²SCAN single point with electric field gradients (9 atoms, 4,500 k-points, spin-polarised): 2.6 min on 16 vCPUs (Intel Xeon).", "r²SCAN single point with electric field gradients on a coarser k-mesh as a check (9 atoms, 1,760 k-points, spin-polarised): 2.1 min on 16 vCPUs (Intel Xeon).", "r²SCAN single point (9 atoms, 972 k-points, spin-polarised): 61 s on 16 vCPUs (AMD EPYC).", "Together these used 93 vCPU-minutes."]}}